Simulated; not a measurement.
{"formula": "Pd2Cu13", "space_group": "P-1", "property": "Bader charges", "method": {"name": "r²SCAN, with Bader's analysis of the density", "program": "our DFT code", "known_error": "In our tests on over 100 crystals, our DFT code's and VASP's mean charges of an element differed by 0.01 e in the median, and by about 0.3 e at most, in perchlorates, where our DFT code's match a calculation with all the electrons."}, "notes": ["A Bader charge is not an oxidation state: in a salt it's usually smaller, and in an alloy it also counts how the atoms share the space.", "Our own script averages the atoms' charges, and gives any maximum of the density on a bond between two like atoms of a non-metal or metalloid to those atoms.", "Electrons between the atoms, as in an electride, count as an atom's unless the density has a maximum there."], "values": {"mean_charges_e": {"Pd": -0.38, "Cu": 0.06}, "mean_basin_volumes_Å3": {"Pd": 15.4, "Cu": 11.4}}, "structure": {"cell": {"a": 5.704, "b": 5.77, "c": 6.292, "alpha": 68.3, "beta": 68.92, "gamma": 84.28}, "sites": [["Pd", "2i", 0.1392, 0.4666, 0.7917], ["Cu", "1a", 0, 0, 0], ["Cu", "2i", 0.0689, 0.7422, 0.3967], ["Cu", "2i", 0.2025, 0.1944, 0.2023], ["Cu", "2i", 0.2687, 0.9395, 0.5997], ["Cu", "2i", 0.3398, 0.6715, 0.0002], ["Cu", "2i", 0.3956, 0.3962, 0.3947], ["Cu", "2i", 0.4722, 0.1298, 0.7972]], "relaxed_in": "r²SCAN", "starting_structure": "a calculated one from the Alexandria database"}, "ground_state": {"method": "r²SCAN", "program": "our DFT code", "energy_above_hull_meV_per_atom": 13, "magnetic_order": "none"}, "run_times": {"this_property": ["Our DFT code, r²SCAN single point with Bader charges (15 atoms, 567 k-points): 1.7 min on 16 vCPUs (Intel Xeon)."]}}